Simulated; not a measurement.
{"reaction": "PH2(iBu) → PH + isobutane", "what": "Reductive elimination of H–iBu from isobutylphosphine, in the gas", "ligands": {"iBu": "isobutyl"}, "about": "Each species is calculated as one uncharged molecule in vacuum, in its lowest form found, whatever its form in a real solid, liquid or vapour. Molecules are chosen to fill series, and some have never been made.", "series": ["Reductive elimination of H–iBu from MH2(iBu), in the gas", "Reductive elimination of H–X from PH2X, in the gas"], "method": {"program": "The DFT code, in Gaussian basis sets, with all electrons and scalar relativity (X2C).", "structures": "Shapes, conformers and spins were searched with the learned potential OrbMol-v2. The lowest few of each spin were then relaxed in PBE0-D3(BJ), which also gave the harmonic vibrations. That used x2c-TZVPPall on C and H, and the energies' basis on other atoms.", "energies": "Single points on those structures, each with a search for lower electronic states, in x2c-TZVPPall (quadruple zeta from K on) with added diffuse functions, and with no counterpoise correction. Open shells are unrestricted, and so is a singlet where that lowers it. Each species has the spin that is lowest in ωB97M-V, which is the main method. ωB97M(2) is a double hybrid.", "CCSD(T)": "On restricted Hartree–Fock orbitals, in x2c-TZVPPall, plus MP2's change on going to x2c-QZVPPall with added diffuse functions. Hf to Hg instead have cc-pwCVTZ-PP and cc-pwCVQZ-PP, with core potentials. The valence is correlated, with any shells just under it, and the rest is frozen. It isn't extrapolated to a complete basis.", "thermal_terms": "An ideal gas at 1 bar, of rigid rotors with PBE0-D3(BJ)'s unscaled harmonic vibrations. The entropy of modes under about 100 cm⁻¹ is damped by Grimme's formula. Only one conformer counts, so entropies and free energies of floppy molecules are rough. All the methods share these terms, and the spin–orbit shift.", "charges_and_bond_orders": "Intrinsic charges and spin populations come from the DFT code's own form of intrinsic atomic orbitals, and bond orders are Wiberg–Mayer indices in similar orbitals.", "spin_orbit_coupling": "Only degenerate radicals' first-order lowering is counted, from their PBE0 orbitals, or for a free atom from the DFT code's built-in PBE atom."}, "check_against_measurements": "This reaction counts as unchecked, as the check had too few cases like it. On 16 measured enthalpies of reductive elimination (of H2, CH4, SiH4 or a halogen, mostly from groups 13 and 14), ωB97M-V is off by a mean of 11 kJ/mol (3.7%), and passes the marks that were set beforehand.", "check_of_the_search": "Of 139 random reactions that were searched again, with 2.5 times the effort and other random starts, 0 of 263 species and 2 of 32 saddles came out over 4 kJ/mol lower. The largest fall in a barrier was 41 kJ/mol (13%). The reaction enthalpies moved by a mean of 0.1 kJ/mol (0.04%). That leaves out 1 whose repeat hadn't ended.", "doubts": ["Some of these results are doubtful; see the notes after them."], "products_less_reactants": {"enthalpy_at_298_K_kJ_per_mol": {"ωB97M-V": 197.7, "PBE0-D3(BJ)": 190.7, "r²SCAN-D4": 182.4, "ωB97M(2)": 191.8, "CCSD(T)": 183.0}, "agreement": "The 5 values agree on its sign. They span 15 kJ/mol, or 8% of ωB97M-V's.", "its_parts_kJ_per_mol": {"ωB97M-V electronic energy": 201.3, "spin–orbit shift": 0.0, "PBE0-D3(BJ) zero-point energy": -7.7, "heating to 298 K": 4.1}, "PBE0-D3(BJ)_entropy_at_298_K_J_per_mol_K": 137, "ωB97M-V_Gibbs_energy_at_1_bar_kJ_per_mol": {"298 K": 157, "500 K": 128, "700 K": 100}, "D3(BJ)_dispersion's_part_of_PBE0's_value_kJ_per_mol": 9.8}, "barrier": {"path": "One step, in the reactant's spin, in which a hydrogen moves from the centre to the ligand, which leaves. No other mechanism was searched, and one may be faster. No saddle in the product's spin was searched, nor the crossing to it, so the real rate may be higher or lower by powers of ten.", "search": "It's the lowest found in 24 tries with the learned potential OrbMol-v2, refined in PBE0-D3(BJ). It was followed downhill to both sides in PBE0-D3(BJ) too.", "check_against_measurements": "This reaction counts as unchecked, as the check had too few cases like it. A check on 9 measured activation energies (of β-hydride elimination from alkyls of B, Al and Ga, and of the decay of SiH4, Si2H6 and GeH4) missed its marks, as only 5 gave a saddle in PBE0. With ωB97M-V added for such saddles, 9 of the same cases give one, and ωB97M-V is off by a mean of 10 kJ/mol (6.3%), and most on Si2H6, whose saddle lies under its products. Its changes between like molecules are 83% off, and too few are clear for a verdict.", "notes": ["The saddle is a singlet, and leads to products of that spin or to their complex. Reaching the triplet product needs a change of spin, and a saddle in that spin may lie lower."], "from_the_separate_reactants_to_the_saddle_without_tunnelling": {"enthalpy_at_298_K_kJ_per_mol": {"ωB97M-V": 254.1, "PBE0-D3(BJ)": 256.7, "r²SCAN-D4": 251.1, "ωB97M(2)": 257.1, "CCSD(T)": 254.5}, "agreement": "The 5 values agree on its sign. They span 6 kJ/mol, or 2% of ωB97M-V's.", "its_parts_kJ_per_mol": {"ωB97M-V electronic energy": 260.7, "spin–orbit shift": 0.0, "PBE0-D3(BJ) zero-point energy": -7.3, "heating to 298 K": 0.7}, "PBE0-D3(BJ)_entropy_at_298_K_J_per_mol_K": 8, "ωB97M-V_Gibbs_energy_at_1_bar_kJ_per_mol": {"298 K": 252, "500 K": 251, "700 K": 251}, "D3(BJ)_dispersion's_part_of_PBE0's_value_kJ_per_mol": 0.9}, "saddle_in_PBE0-D3(BJ)": {"imaginary_wavenumber_cm⁻¹": 434, "breaking": [{"bond": "P–H", "length_Å": 1.688, "order": 0.31}, {"bond": "P–C", "length_Å": 2.524, "order": 0.35}], "forming": [{"bond": "C–H", "length_Å": 1.186, "order": 0.65}], "moving_hydrogen's_intrinsic_charge_e": 0.15, "centre's_intrinsic_charge_e": -0.19, "atoms_Å": "P 0.000 0.000 0.000; H -1.430 0.449 -0.777; H -0.290 -1.305 -0.490; C -0.860 3.104 -1.466; C -1.926 2.156 -1.990; C -2.318 2.497 -3.423; C -1.459 0.715 -1.932; H -1.208 4.138 -1.505; H -0.596 2.876 -0.432; H 0.051 3.031 -2.066; H -2.816 2.251 -1.358; H -3.099 1.832 -3.797; H -2.691 3.522 -3.484; H -1.455 2.415 -4.089; H -2.206 -0.010 -2.260; H -0.532 0.553 -2.475"}}, "rates": {"method": "Transition-state theory for this one path, with no tunnelling or recrossing. It's capped where the step or its reverse would outrun the collisions of hard spheres 5 Å across. No saddle in the product's spin was searched, nor the crossing to it, so the real rate may be higher or lower by powers of ten. It's the forward rate alone, in the high-pressure limit, so a small molecule at a reactor's pressure can be far slower, and a surface far faster. The rates aren't checked against measurements, and an error of 10 kJ/mol changes one 8-fold at 300 °C. The methods share their entropies, whose error can be tenfold too, and isn't in the spread.", "200 °C": {"log10_of_the_rate_per_s": {"ωB97M-V": -14.7, "PBE0-D3(BJ)": -15.0, "r²SCAN-D4": -14.4, "ωB97M(2)": -15.0, "CCSD(T)": -14.8}, "spread_across_methods_in_powers_of_ten": 0.7, "in_ωB97M-V": {"set_by": "the saddle", "ΔH_kJ_per_mol": 254, "log10_of_the_prefactor_of_exp(−ΔH/RT)_per_s": 13.3}}, "300 °C": {"log10_of_the_rate_per_s": {"ωB97M-V": -9.8, "PBE0-D3(BJ)": -10.0, "r²SCAN-D4": -9.5, "ωB97M(2)": -10.0, "CCSD(T)": -9.8}, "spread_across_methods_in_powers_of_ten": 0.6, "in_ωB97M-V": {"set_by": "the saddle", "ΔH_kJ_per_mol": 253, "log10_of_the_prefactor_of_exp(−ΔH/RT)_per_s": 13.3}}, "400 °C": {"log10_of_the_rate_per_s": {"ωB97M-V": -6.3, "PBE0-D3(BJ)": -6.5, "r²SCAN-D4": -6.1, "ωB97M(2)": -6.5, "CCSD(T)": -6.3}, "spread_across_methods_in_powers_of_ten": 0.5, "in_ωB97M-V": {"set_by": "the saddle", "ΔH_kJ_per_mol": 253, "log10_of_the_prefactor_of_exp(−ΔH/RT)_per_s": 13.3}}}, "species": [{"species": "PH2(iBu)", "name": "isobutylphosphine", "formula": "C4H11P", "spin": "singlet", "starts_relaxed": {"by the learned potential": 32, "by DFT, until clearly higher": 3}, "in_PBE0-D3(BJ)": {"bonds_to_the_centre": [{"ligand": "H", "count": 2, "distances_Å": {"P–H": 1.419}, "bond_order": 0.98, "relaxed_force_constant_N_per_m": 331, "ligand's_intrinsic_charge_e": -0.02}, {"ligand": "iBu", "count": 1, "distances_Å": {"P–C": 1.851}, "bond_order": 1.0, "relaxed_force_constant_N_per_m": 271, "ligand's_intrinsic_charge_e": -0.14}], "angles_degrees": {"C–P–H": [98, 99], "H–P–H": [93]}, "centre's_charge_e": {"intrinsic": 0.17, "Bader": 1.49}, "dipole_moment_D": 1.39, "highest_filled_level_eV": -7.08, "orbital_gap_eV": 6.83, "zero_point_energy_kJ_per_mol": 367.2, "entropy_at_298_K_J_per_mol_K": 352, "strongest_harmonic_infrared_bands_[cm⁻¹,km/mol]": [[2383, 53], [2404, 56], [3038, 68], [3112, 55], [3118, 33]], "atoms_Å": "P 0.000 0.000 0.000; H 0.815 1.070 0.453; H -1.112 0.412 0.785; C -0.215 3.208 -1.250; C -1.196 2.111 -1.630; C -1.794 2.384 -3.004; C -0.558 0.723 -1.610; H -0.696 4.188 -1.287; H 0.182 3.071 -0.244; H 0.630 3.227 -1.945; H -2.011 2.111 -0.897; H -2.527 1.623 -3.279; H -2.290 3.357 -3.032; H -1.014 2.388 -3.771; H -1.261 -0.008 -2.022; H 0.312 0.700 -2.277"}}, {"species": "PH", "name": "phosphorus monohydride", "formula": "HP", "spin": "triplet", "⟨S²⟩_in_ωB97M-V": 2.004, "spins_tried": ["singlet", "triplet"], "starts_relaxed": {"by the learned potential": 18, "by DFT, until clearly higher": 2}, "in_PBE0-D3(BJ)": {"bonds_to_the_centre": [{"ligand": "H", "count": 1, "distances_Å": {"P–H": 1.427}, "bond_order": 1.0, "relaxed_force_constant_N_per_m": 323, "ligand's_intrinsic_charge_e": 0.02}], "centre's_charge_e": {"intrinsic": -0.02, "Bader": 0.52}, "centre's_intrinsic_spin_population": 2.04, "dipole_moment_D": 0.44, "highest_filled_level_eV": -7.4, "orbital_gap_eV": 4.52, "zero_point_energy_kJ_per_mol": 14.2, "entropy_at_298_K_J_per_mol_K": 196, "strongest_harmonic_infrared_bands_[cm⁻¹,km/mol]": [[2372, 63]], "atoms_Å": "P 0.000 0.000 0.000; H -0.622 0.498 1.184"}}, {"species": "isobutane", "name": "isobutane", "formula": "C4H10", "smiles": "CC(C)C", "spin": "singlet"}], "notes_on_the_results": {"doubts": ["The DFT code warned of the saddle in ωB97M-V (changed spin), so that method's value is less sure.", "The DFT code warned of the saddle in ωB97M(2) (changed spin), so that method's value is less sure.", "The DFT code warned of the saddle in r²SCAN-D4 (changed spin), so that method's value is less sure."]}, "run_times": ["search over shapes, conformers and spins, with the learned potential OrbMol-v2, 3 runs (2 to 16 atoms): 19 to 26 s each on 4 vCPUs (AMD EPYC).", "PBE0-D3(BJ) relaxations and vibrations, in the DFT code, 3 runs (2 to 16 atoms): 7 to 102 s each on 4 vCPUs (AMD EPYC).", "single points in four functionals, with PBE0's charges and bond orders, in the DFT code, 4 runs (2 to 16 atoms): 8 to 167 s each on 4 vCPUs (AMD EPYC).", "CCSD(T) in a triple-zeta basis, and MP2 in a quadruple-zeta one, in the DFT code, 3 runs (14 to 16 atoms): 26 to 81 s each on 16 vCPUs (AMD EPYC).", "CCSD(T) in a triple-zeta basis, and MP2 in a quadruple-zeta one, in the DFT code (2 atoms): 4 s on 4 vCPUs (AMD EPYC).", "search for the saddle point, with the learned potential OrbMol-v2 (16 atoms): 325 s on 4 vCPUs (AMD EPYC).", "PBE0-D3(BJ) saddle search and vibrations, in the DFT code (16 atoms): 565 s on 4 vCPUs (AMD EPYC)."]}